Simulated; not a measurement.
{"formula": "NpTaO4", "space_group": "P2/c", "property": "relaxed structure and formation energy", "method": {"name": "r²SCAN", "program": "dft", "known_error": "On compounds of Pa to Cm in our tests, with or without rVV10, it missed over 50 measured formation enthalpies by 0.07 to 0.08 eV per atom and 147 volumes by 2.2% on average."}, "notes": ["A learned potential took the relaxation's first steps, and DFT finished it. No distortion of lower symmetry was looked for, except any that an order of spins or orbitals brings, so the crystal may be unstable against one.", "The values with spin–orbit coupling rest on a further run, with no atom moved and the spins started along c. All the others leave it out. With Pa to Cm we haven't tested the coupling's effect on the formation energy against measurement, and it can differ much between functionals and between programs.", "The hull is built from a list of measured and predicted phases of these elements, in the same method. Most of those were relaxed by a learned potential and then loosely by DFT, which in a few left the potential's cell as it was.", "In our tests the cohesive energies of 22 transition metals missed by 0.4 eV per atom on average, and a compound carries its elements' errors in proportion.", "In our tests the cohesive energies of Th to Cm missed by up to 1 eV per atom.", "A label such as O1 counts that element's sites, in the structure's order.", "The formation energy is relative to α-Np, bcc Ta and O₂ molecules.", "Our list of phases has no other structure of this formula, so none was compared.", "A partly filled 5f shell has several states in r²SCAN, and a calculation can end in one that is up to 0.1 eV per atom above the lowest, with another gap and another ranking of the magnetic orders.", "The moments on neptunium are the spins alone, without the orbital moment, which opposes the spin and is usually as large or larger. The real moments on neptunium, and their order, may be quite different, or they may vanish.", "Neptunium has no stable isotope, so this crystal is radioactive.", "Its gap is called direct or indirect in the zone of the magnetic cell, which is twice as large as the crystal's primitive cell and folds its bands. r²SCAN puts the filled 5f levels of neptunium too high and the empty ones too low, so the real gap may be much wider than r²SCAN's, as it was by 1.5 to 2 eV in our tests of three dioxides.", "With spin–orbit coupling a gap in r²SCAN is usually too narrow, so it needn't be nearer the real one than the gap without.", "r²SCAN can choose the wrong magnetic order, or give one to a crystal that really has none."], "values": {"formation_energy_eV_per_atom": -3.368, "energy_above_hull_meV_per_atom": 0, "cohesive_energy_eV_per_atom": 7.32, "band_gap_eV": 1.06, "gap_is_direct": false, "least_direct_gap_eV": 1.15, "density_g_per_cm3": 10.01, "volume_Å3_per_atom": 13.32, "magnetic_order": "antiferromagnetic", "kind_of_order_is_decided_in_this_method": true, "net_moment_μB_per_formula_unit": 0.0, "formation_energy_with_spin_orbit_eV_per_atom": -3.33, "band_gap_with_spin_orbit_eV": 0.86, "dimensions_of_bonding": 3, "is_polar": false, "nearest_neighbours_Å": {"Ta–O": 1.88, "Np–O": 2.38}, "neighbours": {"Np": "8 O (2 at 2.38, 4 at 2.43 and 2 at 2.65 Å)", "Ta": "6 O (2 at 1.88, 2 at 2.00 and 2 at 2.18 Å)", "O1": "1 Ta at 1.88 Å and 2 Np at 2.38 and 2.43 Å", "O2": "2 Ta at 2.00 and 2.18 Å (109° apart) and 2 Np at 2.43 and 2.65 Å"}, "shortest_distances_of_other_pairs_Å": {"Ta–Ta": 3.4, "Np–Ta": 3.58, "Np–Np": 3.74}, "lowest_mixture_of_other_formulas": [{"formula": "NpTa7O19", "space_group": "P-6c2", "share_of_atoms": 0.529, "formation_energy_eV_per_atom": -3.176, "structure_is_by_analogy": true}, {"formula": "NpO2", "space_group": "Fm-3m", "share_of_atoms": 0.441, "formation_energy_eV_per_atom": -3.689, "structure_is_from": "the Materials Project"}, {"formula": "Ta", "space_group": "P-42_1m", "share_of_atoms": 0.029, "formation_energy_eV_per_atom": -0.01, "lies_below_the_elements_reference": true, "structure_is_from": "the Materials Project"}], "energy_above_that_mixture_meV_per_atom": -59}, "structure": {"cell": {"a": 5.261, "b": 5.62, "c": 5.451, "beta": 97.32}, "sites": [["Np", "2e", 0, 0.2283, 0.25], ["Ta", "2f", 0.5, 0.6806, 0.25], ["O", "4g", 0.2559, 0.095, 0.6146], ["O", "4g", 0.2778, 0.4352, 0.9971]], "relaxed_in": "r²SCAN", "before_relaxation": {"source": "a calculated one from the Open Quantum Materials Database", "space_group": "P2/c", "cell": {"a": 5.283, "b": 5.621, "c": 5.47, "beta": 96.94}, "sites": [["Np", "2e", 0, 0.2316, 0.25], ["Ta", "2f", 0.5, 0.6839, 0.25], ["O", "4g", 0.2589, 0.0912, 0.6122], ["O", "4g", 0.2764, 0.4384, 0.9925]]}}, "notes_on_the_results": {"notes": ["Through its 8 O, Np shares edges with 4 Np and 4 Ta, and corners with 4 Ta. Through its 6 O, Ta shares edges with 4 Np and 2 Ta, and corners with 4 Np.", "The relaxed crystal is itself among the listed phases, one from OQMD."]}, "run_times": {"relaxation_and_ground_state": ["The learned potential PET-OMat, first guess at the structure, which DFT may not use (12 atoms): 10 s on 4 vCPUs (Intel Xeon).", "r²SCAN single point, 16 runs (spin-polarised): from 23 s (12 atoms, 120 k-points, light settings) to 3.6 min (12 atoms, 224 k-points) on 4 vCPUs, summing to 28 min.", "r²SCAN single point, 5 runs (spin-polarised): from 29 s (24 atoms, 64 k-points, light settings) to 45 s (24 atoms, 60 k-points, light settings) on 16 vCPUs, summing to 2.9 min.", "r²SCAN relaxation (12 atoms, 126 k-points, spin-polarised, 10 steps): 24 s on one H100 GPU.", "r²SCAN single point with band energies (24 atoms, 112 k-points, bands at 96 k-points, spin-polarised): 12 s on one H100 GPU.", "r²SCAN single point with band energies, 2 runs (24 atoms, 112 k-points, spin-polarised): 42 s (bands at 34 k-points) and 50 s (bands at 51 k-points) on 16 vCPUs (AMD EPYC).", "r²SCAN single point with band energies (24 atoms, 18 k-points, bands at 18 k-points, spin-polarised): 74 s on 4 vCPUs (Intel Xeon 6975P-C).", "r²SCAN+SOC single point with band energies (24 atoms, 18 k-points, bands at 18 k-points): 3.3 min on 16 vCPUs (AMD EPYC).", "r²SCAN+SOC single point with band energies (24 atoms, 18 k-points, with a search for the band edges over many further k-points): 73 s on one H100 GPU.", "Together these used 4.0 vCPU-hours and 1.8 min of an H100."]}}